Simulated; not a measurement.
{"material": "amorphous SiO₂/largely crystalline HfO₂ with an oxide layer of 50% Sm and 50% Sr", "family": "dipole layers between amorphous silica and largely crystalline hafnia", "design": {"dopant": "Sm", "codopant": "Sr", "share": 50}, "added_cations_1e14_per_cm2": {"Sm": 3.63, "Sr": 3.63}, "method": "Learned potentials made this structure. NEP89 quenched the two films, and PET-MAD relaxed them, and then, with every mass set to 25 u, melted the middle of the stack at 5000 K, held it at 3200 K for 4.5 ps, cooled it to 1400 K in 9 ps and then to 100 K, and relaxed it. r²SCAN in our DFT code at 500 eV (PAW, Γ point, dipole correction) then relaxed it for up to 12 steps, towards 0.12 eV/Å. Atoms tagged 0 stayed where the potentials put them, and those tagged 2 moved as one body. The undoped stacks' and crystalline oxides' values were calculated beforehand in our DFT code, with the same PAW files. A threshold shift is the vacuum step of a blank, which is the same stack with a layer of HfO₂, less this stack's. The learned potential is poor for open 4f shells, so it melted Y in place of Sm, and only the DFT relaxation tells the two apart. There Sm is trivalent, with its 4f electrons held in the core, so their levels are left out of the gap.", "check_against_measurements": "This method missed its check: for six elements, differences between mean shifts were 0.32 V off, where 0.25 was allowed and predicting no change gives 0.44. That supports a large change's direction, and not its size. The other quantities are unchecked. No measured shift was compared for Sm. Measured with Sr alone, in other stacks: the most negative of five caps of unknown dose (Kirsch et al., Applied Physics Letters, 2008), whose shifts were 0.25 to 0.6 V in size (Sivasubramani et al., VLSI Symposium 2007).", "limits": "There is no silicon channel, gate metal or fixed charge, and the layer was put at the interface by hand. The potentials have no explicit long-range electrostatics. PET-MAD's energies favour large dipoles more than r²SCAN's do, so it probably exaggerates differences between layers. The slab's free faces can set its gap. The melt's height is fixed by an assumed volume for each oxide, which the added thickness mostly repeats.", "note": "This is one small glass. Its step scatters from glass to glass by 0.6 to 1.2 V, depending on the layer, so only the mean of many is a prediction. A state's shares are as our DFT code divides it among the atoms, and another division would give other shares.", "caution": "Some of these results are doubtful; see the notes after them.", "zero_of_the_shifts": "The blank only adds HfO₂ to HfO₂, which should shift nothing, yet its vacuum step lies 0.26 ± 0.05 V from that of the stack with no layer, for an unknown cause. So the zero of these shifts is unsure by about that much, and those from the blank were mostly more negative than the measured ones.", "threshold_shift_of_all_cells_V": {"mean": -0.923, "standard_error": 0.067, "cells": 128, "mean_from_the_stack_with_no_layer": -0.659}, "r2SCAN": {"vacuum_step_hafnia_less_silica_eV": -1.081, "slab_gap_eV": 3.894, "highest_filled_state_shares": {"O": 0.92, "Si": 0.01, "Hf": 0.01, "Sm": 0.04, "Sr": 0.02}, "lowest_empty_state_shares": {"O": 0.39, "Si": 0.0, "Hf": 0.61, "Sm": 0.0, "Sr": 0.0}, "threshold_shift_V": 0.115, "largest_force_left_eV_per_angstrom": 0.134, "dopants": {"Sm": {"effective_coordination_number": 5.19, "oxygen_bond_angstrom": 2.327, "share_of_its_oxygens_on_Si": 0.67, "share_of_its_oxygens_on_Hf": 0.39}, "Sr": {"effective_coordination_number": 5.48, "oxygen_bond_angstrom": 2.558, "share_of_its_oxygens_on_Si": 0.58, "share_of_its_oxygens_on_Hf": 0.42}}, "Si_O_Si_bridges": 40, "oxygens_on_one_Si": 16, "O_O_bonds": 0}, "HSE06_on_that_structure": {"vacuum_step_hafnia_less_silica_eV": -1.245, "slab_gap_eV": 4.858}, "structure_from_the_learned_potentials": {"cell_angstrom": [10.5, 10.5, 29.0], "elements": "O Si Si Si O O O Si O O O O O O O Si O O Si Si O O Si O O Si O O Si O Si O Si O Si O O O Si O O O O O Si Si O O O Si O O O O Si O O Si O O O O O Si O Si O Si Si Si O O O O Hf O O O Hf Hf O Hf O Hf Hf O O Hf O O O O Hf O O O O Hf Hf O O O Hf O O Hf O O O O Hf O Hf Hf O O Hf Hf Hf O O O O O O O O O Hf O O Hf Hf Hf Hf O O O O Hf O O O O O O O Sm Sm O O O Sr Sr Sr Sm Sm O O Sr O O", "tags": "000101011001010100111011011100010111100000010000100101010111101011000101121212111112222212121112122222221121222112121211212212111121221211222111111111111111111111", "positions_angstrom": [[7.743, 0.365, 5.447], [9.655, 6.299, 8.066], [7.18, 1.645, 6.322], [10.23, 7.103, 10.817], [1.966, 5.513, 5.649], [2.775, 3.92, 9.604], [10.245, 7.582, 7.28], [2.074, 8.863, 10.096], [1.398, 10.179, 10.773], [6.762, 8.245, 5.252], [7.498, 1.3, 7.9], [9.625, 8.334, 11.577], [8.402, 5.485, 7.415], [8.122, 10.305, 12.545], [0.429, 5.288, 7.987], [8.173, 0.504, 11.113], [3.124, 0.401, 6.673], [3.268, 7.054, 7.411], [0.343, 4.607, 12.694], [2.288, 3.189, 10.958], [4.744, 6.449, 9.617], [9.973, 4.476, 5.695], [4.343, 7.167, 11.08], [5.705, 7.575, 11.919], [5.882, 6.712, 7.24], [9.544, 9.375, 16.581], [10.281, 5.867, 11.873], [7.167, 10.28, 10.038], [1.796, 0.036, 7.543], [5.55, 1.588, 6.122], [4.544, 6.226, 7.998], [0.703, 4.817, 14.247], [3.195, 3.532, 8.09], [9.282, 6.638, 9.578], [8.34, 2.817, 12.853], [9.545, 0.635, 10.24], [9.862, 3.322, 12.6], [1.057, 1.199, 8.438], [6.973, 10.341, 8.449], [4.412, 6.795, 5.113], [4.245, 4.676, 7.615], [9.366, 8.758, 5.261], [4.045, 2.17, 8.198], [1.772, 4.258, 12.028], [7.913, 9.271, 5.841], [8.308, 4.665, 6.018], [7.144, 5.593, 5.214], [2.264, 9.379, 8.589], [1.024, 2.253, 10.73], [2.872, 6.86, 5.833], [5.365, 10.351, 8.091], [3.666, 6.048, 12.003], [7.734, 9.245, 7.49], [3.496, 8.515, 10.77], [6.051, 6.814, 5.628], [7.743, 2.068, 11.51], [7.751, 3.126, 5.992], [3.63, 2.119, 13.239], [2.229, 1.519, 13.705], [2.539, 4.181, 16.35], [10.185, 9.214, 15.1], [1.903, 3.441, 7.078], [8.348, 10.458, 16.509], [0.908, 4.65, 6.555], [1.186, 7.514, 10.203], [5.552, 7.648, 13.598], [0.64, 10.018, 6.572], [0.274, 8.526, 6.081], [4.538, 0.976, 7.24], [0.608, 0.897, 10.015], [1.712, 7.989, 5.443], [4.91, 1.2, 13.635], [0.187, 9.691, 17.774], [2.201, 5.842, 22.066], [7.454, 4.002, 17.893], [10.174, 2.347, 21.859], [8.959, 7.36, 19.718], [2.202, 9.343, 22.069], [4.812, 2.537, 19.755], [5.116, 5.902, 19.759], [3.856, 7.352, 19.415], [10.332, 5.894, 19.757], [2.178, 0.727, 16.337], [3.668, 9.341, 23.466], [6.332, 0.598, 22.364], [7.448, 2.35, 22.067], [4.92, 5.848, 21.882], [6.332, 7.596, 22.365], [8.952, 4.409, 19.395], [4.963, 0.595, 23.839], [6.263, 4.136, 16.216], [7.778, 4.098, 23.883], [10.091, 9.2, 19.756], [5.794, 6.112, 14.162], [0.916, 4.074, 20.218], [7.445, 9.348, 22.069], [3.037, 10.03, 19.17], [3.668, 2.341, 23.466], [8.925, 2.346, 23.447], [10.217, 7.597, 23.814], [7.776, 0.599, 23.882], [10.173, 5.846, 21.859], [3.667, 5.842, 23.464], [4.92, 9.347, 21.883], [0.882, 7.655, 20.248], [1.802, 0.681, 18.201], [2.52, 7.591, 23.882], [8.26, 9.728, 19.15], [2.52, 4.092, 23.882], [4.963, 7.593, 23.839], [1.088, 0.592, 22.347], [3.155, 2.188, 18.622], [2.092, 4.078, 18.217], [1.088, 4.091, 22.344], [1.742, 7.114, 15.223], [2.519, 0.591, 23.887], [7.384, 5.033, 14.85], [8.925, 5.845, 23.447], [9.931, 2.579, 19.662], [0.638, 2.533, 18.044], [10.218, 4.093, 23.815], [6.625, 5.939, 18.309], [10.215, 0.596, 23.815], [4.963, 4.095, 23.84], [6.264, 7.648, 20.294], [4.921, 2.348, 21.883], [5.768, 0.647, 20.041], [8.738, 6.464, 14.504], [4.654, 9.135, 19.725], [5.955, 2.506, 18.168], [2.202, 2.34, 22.068], [7.442, 7.839, 18.509], [1.087, 7.593, 22.344], [8.924, 9.346, 23.447], [6.949, 0.575, 18.028], [7.447, 5.847, 22.067], [6.693, 8.655, 14.158], [8.773, 4.551, 16.442], [7.778, 7.596, 23.881], [6.332, 4.097, 22.365], [10.173, 9.346, 21.859], [8.312, 2.029, 14.245], [0.452, 0.632, 20.066], [7.401, 4.135, 13.037], [5.932, 9.153, 18.148], [5.89, 0.678, 16.378], [0.778, 5.661, 18.023], [6.77, 0.404, 14.473], [10.463, 6.224, 15.934], [3.779, 4.479, 19.284], [4.0, 3.617, 13.822], [6.13, 4.058, 20.279], [2.286, 9.478, 14.653], [0.562, 2.421, 15.23], [5.348, 4.304, 11.801], [8.827, 8.405, 13.498], [3.092, 5.756, 14.3], [8.926, 7.896, 17.019], [8.377, 2.078, 18.509], [4.376, 2.495, 16.138], [4.056, 7.97, 14.047], [3.606, 2.436, 11.567]]}, "structure_after_r2SCAN": {"cell_angstrom": [10.5, 10.5, 29.0], "elements": "O Si Si Si O O O Si O O O O O O O Si O O Si Si O O Si O O Si O O Si O Si O Si O Si O O O Si O O O O O Si Si O O O Si O O O O Si O O Si O O O O O Si O Si O Si Si Si O O O O Hf O O O Hf Hf O Hf O Hf Hf O O Hf O O O O Hf O O O O Hf Hf O O O Hf O O Hf O O O O Hf O Hf Hf O O Hf Hf Hf O O O O O O O O O Hf O O Hf Hf Hf Hf O O O O Hf O O O O O O O Sm Sm O O O Sr Sr Sr Sm Sm O O Sr O O", "tags": "000101011001010100111011011100010111100000010000100101010111101011000101121212111112222212121112122222221121222112121211212212111121221211222111111111111111111111", "positions_angstrom": [[7.743, 0.365, 5.447], [9.655, 6.299, 8.066], [7.18, 1.645, 6.322], [10.126, 7.289, 10.796], [1.966, 5.513, 5.649], [2.759, 3.998, 9.572], [10.245, 7.582, 7.28], [2.031, 8.95, 10.112], [1.341, 10.275, 10.763], [6.762, 8.245, 5.252], [7.498, 1.3, 7.9], [9.426, 8.579, 11.342], [8.402, 5.485, 7.415], [8.242, 10.605, 12.558], [0.429, 5.288, 7.987], [8.134, 0.648, 11.064], [3.124, 0.401, 6.673], [3.268, 7.054, 7.411], [0.162, 4.8, 12.602], [2.139, 3.348, 10.92], [4.751, 6.518, 9.602], [9.973, 4.476, 5.695], [4.357, 7.31, 11.046], [5.682, 7.79, 11.873], [5.882, 6.712, 7.24], [9.481, 9.896, 16.499], [10.2, 6.253, 12.054], [7.152, 10.31, 10.044], [1.796, 0.036, 7.543], [5.55, 1.588, 6.122], [4.544, 6.226, 7.998], [0.392, 4.701, 14.183], [3.195, 3.532, 8.09], [9.286, 6.604, 9.583], [8.136, 3.156, 12.559], [9.479, 0.802, 10.163], [9.604, 3.67, 12.123], [1.057, 1.199, 8.438], [6.973, 10.341, 8.449], [4.412, 6.795, 5.113], [4.245, 4.676, 7.615], [9.366, 8.758, 5.261], [4.045, 2.17, 8.198], [1.582, 4.51, 11.871], [7.913, 9.271, 5.841], [8.308, 4.665, 6.018], [7.144, 5.593, 5.214], [2.264, 9.379, 8.589], [0.923, 2.376, 10.667], [2.872, 6.86, 5.833], [5.365, 10.351, 8.091], [3.674, 6.176, 11.936], [7.734, 9.245, 7.49], [3.465, 8.628, 10.759], [6.051, 6.814, 5.628], [7.537, 2.198, 11.356], [7.751, 3.126, 5.992], [3.417, 2.309, 13.219], [1.974, 1.749, 13.606], [2.5, 4.843, 16.308], [10.194, 9.922, 15.043], [1.903, 3.441, 7.078], [8.341, 11.055, 16.458], [0.908, 4.65, 6.555], [1.122, 7.625, 10.239], [5.57, 7.89, 13.553], [0.64, 10.018, 6.572], [0.274, 8.526, 6.081], [4.538, 0.976, 7.24], [0.554, 0.987, 9.994], [1.712, 7.989, 5.443], [4.635, 1.323, 13.638], [0.095, 10.169, 17.726], [2.077, 6.364, 21.977], [7.297, 4.457, 17.839], [10.05, 2.869, 21.77], [8.866, 7.851, 19.533], [2.078, 9.865, 21.98], [4.701, 3.041, 19.678], [5.012, 6.421, 19.66], [3.771, 7.871, 19.282], [10.23, 6.395, 19.674], [2.11, 1.118, 16.291], [3.543, 9.863, 23.377], [6.208, 1.12, 22.275], [7.323, 2.872, 21.978], [4.795, 6.37, 21.793], [6.208, 8.118, 22.276], [8.86, 4.918, 19.286], [4.838, 1.117, 23.75], [6.094, 4.546, 16.155], [7.654, 4.62, 23.794], [9.967, 9.702, 19.679], [5.742, 6.367, 14.138], [0.822, 4.58, 20.134], [7.32, 9.87, 21.98], [2.965, 10.584, 19.151], [3.543, 2.863, 23.377], [8.8, 2.869, 23.358], [10.092, 8.119, 23.725], [7.652, 1.122, 23.793], [10.048, 6.368, 21.77], [3.542, 6.364, 23.375], [4.795, 9.869, 21.794], [0.76, 8.17, 20.17], [1.706, 1.175, 18.14], [2.395, 8.113, 23.793], [8.141, 10.198, 19.058], [2.395, 4.614, 23.793], [4.838, 8.115, 23.75], [0.963, 1.114, 22.258], [3.052, 2.702, 18.515], [2.009, 4.574, 18.151], [0.963, 4.614, 22.255], [1.348, 7.436, 14.605], [2.395, 1.113, 23.798], [7.284, 5.148, 14.697], [8.8, 6.368, 23.358], [9.837, 3.092, 19.573], [0.538, 3.021, 17.95], [10.094, 4.615, 23.726], [6.512, 6.431, 18.201], [10.091, 1.118, 23.726], [4.838, 4.617, 23.751], [6.172, 8.151, 20.196], [4.796, 2.87, 21.794], [5.687, 1.147, 19.983], [8.565, 6.632, 14.467], [4.576, 9.645, 19.636], [5.826, 2.964, 18.101], [2.078, 2.862, 21.979], [7.336, 8.319, 18.352], [0.962, 8.115, 22.255], [8.799, 9.868, 23.358], [6.866, 1.068, 17.967], [7.322, 6.369, 21.978], [6.727, 8.906, 14.052], [8.624, 4.744, 16.365], [7.653, 8.118, 23.792], [6.208, 4.619, 22.276], [10.048, 9.868, 21.77], [8.154, 2.56, 14.067], [0.346, 1.143, 19.992], [7.157, 4.442, 12.722], [5.835, 9.652, 18.045], [5.816, 1.138, 16.316], [0.704, 6.158, 17.972], [6.679, 0.704, 14.375], [10.397, 6.3, 15.803], [3.67, 4.975, 19.24], [3.833, 3.803, 13.754], [6.028, 4.563, 20.177], [2.303, 9.843, 14.55], [0.109, 2.327, 15.086], [5.163, 4.356, 11.482], [8.998, 8.605, 13.473], [3.097, 6.067, 14.22], [8.782, 8.436, 16.814], [8.254, 2.562, 18.513], [4.216, 2.883, 16.095], [4.074, 8.264, 14.013], [3.43, 2.576, 11.549]]}, "notes_on_the_results": {"known_limit": "Where our DFT code holds a lanthanide's 4f shell in the core, it uses pslibrary's PAW files with an added f projector. That projector was set by agreement with VASP, so a repeat in VASP isn't wholly independent. "}, "run_times": ["melt and quench of 2 cells with the learned potential PET-MAD, 64 runs (162 atoms): 2,085 to 5,682 s each on 4 vCPUs (AMD EPYC, Intel Xeon).", "r²SCAN relaxation in our DFT code, 128 runs (162 atoms): 158 to 825 s each on 16 vCPUs (AMD EPYC, Intel Xeon).", "HSE06 single point in our DFT code, 4 runs (162 atoms): 717 to 1,024 s each on 16 vCPUs (Intel Xeon)."]}